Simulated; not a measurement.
{"formula": "CuCl", "space_group": "F-43m", "property": "relaxed structure and ground state", "method": {"name": "PBE", "program": "dft", "in_general": "The crystal is relaxed with density functional theory in a plane-wave PAW code, using PBE, a GGA functional, with spin. DFT starts from a learned potential's guess (PET-MAD or PET-OMat) where that lies near the starting structure, and from the starting structure too where the guess goes far. A few collinear magnetic orders are tried wherever a moment survives, and the relaxation keeps the starting symmetry unless such an order lowers it. All this is at 0 K, for perfectly ordered crystals, without zero-point energy, spin–orbit coupling, a Hubbard U or long-range dispersion forces."}, "structure": {"cell": {"a": 5.423}, "sites": [["Cu", "4a", 0, 0, 0], ["Cl", "4c", 0.25, 0.25, 0.25]], "relaxed_in": "PBE", "starting_structure": "a measured one from the Crystallography Open Database", "before_relaxation": {"space_group": "F-43m", "cell": {"a": 5.42}, "sites": [["Cu", "4a", 0, 0, 0], ["Cl", "4c", 0.25, 0.25, 0.25]]}}, "values": {"volume_Å3_per_atom": 19.94, "density_g_per_cm3": 4.12, "formation_energy_eV_per_atom": -0.406, "band_gap_eV": 0.53, "least_direct_gap_eV": 0.53, "magnetic_order": "none"}, "measured": ["Measured at an unlisted temperature: a = 5.420 Å (Hull and Keen, Physical Review B, 1994; COD 9013925). The relaxed volume is 0.2% larger."], "notes_on_the_results": {"notes": ["Relaxed CuCl: space group F-43m, 2 atoms in the primitive cell, 19.94 Å³ per atom, 4.12 g/cm³", "Neighbours: Cu has 4 Cl at 2.35 Å [CuCl₄ tetrahedron]. Cl has 4 Cu at 2.35 Å. The shortest Cu–Cu distance is 3.83 Å.", "Formation energy: −0.406 eV per atom, from fcc Cu (space group Fm-3m) and Cl₂ molecules.", "Magnetism: no moments. No lower state came from starting with parallel or opposed spins.", "Band gap (PBE): 0.53 eV, direct, at Γ."]}, "run_times": {"this_calculation": ["PBE single point, 6 runs: from 1 s (2 atoms, 8×8×8 k-mesh, light settings) to 6 s (2 atoms, 1,024 k-points) on 4 vCPUs, summing to 20 s.", "PBE relaxation (2 atoms, 8×8×8 k-mesh, 5 steps): 12 s on 4 vCPUs (Intel Xeon).", "PBE single point with band energies, 2 runs (2 atoms, 8×8×8 k-mesh): 1 s (bands at 2 k-points) and 8 s (bands at 108 k-points) on 4 vCPUs (Intel Xeon).", "Together these used 2.7 vCPU-minutes."]}}